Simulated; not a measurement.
{"film": "Rh", "face": "Rh(111)", "precursor": "Rh(EtCp)(chd)", "co_reactants": ["CH3CH2I", "H2"], "abbreviations": {"EtCpH": "1-ethylcyclopentadiene, C7H10", "EtCp": "ethylcyclopentadienyl, C7H9", "chd": "1,3-cyclohexadiene, C6H8", "C6H6": "benzene, C6H6"}, "about": "A calculated cycle of thermal atomic layer deposition (ALD), in growth on one face of the film itself, so it says nothing of nucleation on another material. Its values are calculated, and use a measurement only where they say so. The precursor and the process may never have been tried, and volatility wasn't calculated. * marks an adsorbed species, (g) a gas and (s) a solid. Formulas show which atoms are joined, and no multiple bonds.", "caveat": "In rev-vdW-DF2's tests of this slab with Cl, CO and an adatom, a finer k-mesh than the energies' moved an energy of adsorption by up to 0.01 eV (0.6%), a wider cell (where the site was the same) by 0.04 eV (2.1%), and more held layers by 0.06 eV (3.0%), where the percentages are of those energies' mean size. The clean slab has no moment in rev-vdW-DF2, but r²SCAN+rVV10 has a magnetic state that is 3 meV an atom lower, which isn't used.", "series": ["Thermal ALD on Rh(111) with CH3CH2I and then H2, in which the metal's precursor changes", "Thermal ALD on Rh(111) from Rh(EtCp)(chd), in which the co-reactant changes", "Thermal ALD from Rh(EtCp)(chd) and CH3CH2I and then H2, in which the film or its face changes"], "conditions": "Rh(EtCp)(chd) at 10 Pa for 2 s, then CH3CH2I at 100 Pa for 10 s, then H2 at 100 Pa for 10 s, each followed by 5 s in vacuum.", "method": {"slab": "The slab was cut from the crystal at rev-vdW-DF2's lattice (a = 3.811 Å), and is 6.6 Å thick, with its lowest 50% of atoms held.", "dft": "Plane-wave PAW DFT in our DFT code. Each adsorbed fragment and each step was calculated alone on a slab about 11 to 14 Å wide. Learned potentials proposed poses and paths, and rev-vdW-DF2 gave the structures and the adsorbates' harmonic vibrations. r²SCAN+rVV10, optB88-vdW and RPBE are single points on those. optB88-vdW is close kin to rev-vdW-DF2, so their agreement shows little. RPBE has no dispersion, and can leave a molecule unbound on those structures, which acts as a false barrier to its landing, so its kinetics means little for bulky precursors.", "network": "The steps were listed by rule: the loss of each ligand, the scissions of small fragments, chosen transfers of H and of ligands, and the ways to volatile products. A step outside that list may be faster. A metal complex or silane that any of our cycles doses is taken only in the pose in which it lands, even where a step makes it on the face. Some have a form that is lower by 0.2 to about 2 eV, so such a step can be far too slow. A larger ligand breaks down only by the one or two routes that a rough search with the learned potential PET-MAD found easiest, and takes H in one order. That choice matters: for one Ru precursor, adding other cycles' carbon fragments cut the growth 7 to 600 times, and the precursor's own deposition thousands of times.", "rates": "Harmonic transition-state theory, on the adsorbates' own modes less a saddle's lowest, with those under 50 cm⁻¹ raised to that, and ideal gases with their full entropy. There's no tunnelling, and equivalent paths count once. Diffusion and a molecule's landing in its adsorbed state are assumed to have no barrier. An atom joins or leaves a solid, with no barrier, as a bare adatom. On a flat face a lone one usually lies well above the solid, so the last ligand may leave more easily at a real step or island. A metal atom can also do so with one of the face's O, as at a kink, and in a further run with one halogen. Either can give etching, which may or may not be real. Where DFT's layers of a compound film's own elements, or of Al or Zn, gather into islands, atoms also pass straight between those and the solids, which can speed etching as well as growth, though a step's values are a lone adatom's. Other atoms first have to leave theirs.", "simulation": "Our own mean-field rate equations, with 15 sites a nm² and nothing fitted to measurements, ran from the clean face for up to 100 cycles. Residues can go on building up for thousands, so even a growth that isn't marked as still changing may later fall, or stop. By-products never return, one with a metal, Si or B but no C or H leaves no faster than its vapour pressure in that functional allows (where it isn't also a reactant, and the calculated solids and 100 Pa of O2 can make it up; RPBE's is often many powers of ten above the others', and can give false etching), and the face keeps its structure. In a cycle, residues stay on top and block the face, and a solid that their chemical potentials favour is only noted. The precursor was also run by itself, on the steps that all its cycles on this face share, and once more with its metal's carbides, nitrides, oxides and phosphides free to grow and one atomic layer of the film within reach. Any carbon of its own can also become graphite, with no barrier, in a third such run, and in no other. In those three its own O, and its N except on a nitride, are crowded as its other fragments are. No other solid has a surface of its own, so the model can miss the growth of an oxide that ends a real window. The cycles ended sooner only where they repeated exactly, or were very slow to integrate. Any others are marked as still changing if their deposit varied by over 5% plus 0.005 atoms a nm² in the last 30, unless they swing. A swing's mean can depend on the time steps. Bare foreign adatoms that are under 1e-20 a site name no solid, unless the face also holds islands of them, or bare carbon chains.", "crowding": "A fragment's binding weakens as in DFT's layers of it, or of one with the same two or more atoms other than H, and steeply beyond the densest, which a small cell can make too sharp for a large ligand. Any other, and NH3, is raised by the layer's spreading pressure times its van der Waals footprint, and if it's volatile by at most its binding. Any attraction in DFT's layers is left out, unless single atoms gather into islands. A gas with a calculated vapour pressure counts as volatile above 1e-4 Pa, a sharp switch that can itself start or stop the growth. Only this cycle's own layers lend their curves, so another cycle on this face may crowd the same fragment differently. A molecule that may lie on top of the layer takes almost no room, so one that evaporates slowly can pile up past a layer. A metal complex's saddle is raised as its reactants are, and any other by the mean of its two sides. There are no hydrogen bonds between unlike species, so NH3 and H2O are hindered too much. In 5678 of our rev-vdW-DF2 calculations of a fragment or a saddle in a layer of another, made after this rule was chosen, the mean rise was 0.52 eV, and 0.80 eV by this rule, whose mean error was 0.50 eV (77% of the rises' mean size). 40% of those layers were of O, CO, Cl or F, and 75% on pure metals. A full layer can jam, since a step's products need their whole size in it, which can give a false lack of growth. Growth can be very sensitive to those sizes: making one residue 7% smaller cut one cycle's a hundredfold, and giving fragments that differ only in H their own sizes, in place of one, moved some onsets by over 200 K, in several functionals alike. The model also assumes that H crowds only H, that bare metal atoms crowd only each other, that a co-reactant's own O, N, halogen, Si, B, Al or Zn species crowd only each other (but for O beside a halide or oxide precursor), and that all the rest crowd each other. In DFT's layers those groups do crowd each other. The assumption stands in for a real layer's defects and for reactions on top of it, so the groups' amounts can add up to more than a real face holds. One further run has a single group. Where a layer was calculated in two cells, and its lone fragment binds more strongly in the wider one than in the narrower, that gain is left out, as is any smaller repulsion."}, "checks_against_measurements": ["This model missed our pass mark against published processes (70% of each outcome right, and temperatures within 50 K, better than guessing their median and 75% in order). So did an earlier version, whose cases guided its changes. It ran at its own doses, on flat faces, and is fitted to no case, but wasn't built blind to any. Growth counted, self-limited or not, at any temperature that the paper tried, unless one foreign solid stayed favoured. The figures are rev-vdW-DF2's. Its new cases are too few for a pass. Of 6 processes that grew the metal, it grew it in 3, but all of those are just old cases with one more dose. In 6 that grew an oxide or a nitride, it grew no metal, but nothing else either. For 7 precursors, its temperatures of decomposition were a mean 219 K from the published ones (42% of the absolute temperature; +162 K with its sign), or 120 K (23%; +40 K) if their carbon can become graphite, against 85 K for guessing their median. Many of the published ones are only upper bounds, and one is disputed. On the old cases, which are no test of the changes, it grew the metal in 19 of the 24 that did (RPBE in 4, and rev-vdW-DF2 in 2 if every adsorbate crowds every other), and wrongly in 3 of the 11 that didn't. It was off by 78 K (16%; +58 K) in 18 lowest reported temperatures of growth, against 47 K for guessing, and by 267 K (50%; +255 K) in 8 of decomposition, or 126 K (24%; +37 K) with graphite, against 86 K. Temperatures outside 50 to 650 °C count as those ends, and without graphite 9 of the 15 precursors didn't decompose below 650 °C. Most of the processes that grew the metal burn the ligands of Ru, Rh or Ir, and none confirms the model's growth from a chloride, or of a silicide or an aluminide.", "Against the tabulated enthalpies of 26 whole reactions of 12 precursors (halides, carbonyls and RuO₄), for each molecule of precursor, the mean absolute error was 1.57 eV (47% of the mean size) in rev-vdW-DF2, 1.59 (47%) in r²SCAN+rVV10, 1.94 (57%) in optB88-vdW and 1.76 (52%) in RPBE. Every one was too far uphill in every method, so the methods' spread doesn't show this error. VASP repeated three of them in all but RPBE, and was a further 0.05 to 0.36 eV uphill (2% to 13% of the error). In rev-vdW-DF2, 93 differences between them of over 0.3 eV (5.1 on average) were 15% off, and 95% had the right sign. So rev-vdW-DF2 missed our pass mark (0.5 eV and 15%). For 3 that burn two precursors' ligands, the mean absolute error was 5.53 eV (8.9% of the mean size) in rev-vdW-DF2, 4.46 (7.1%) in r²SCAN+rVV10, 5.67 (9.1%) in optB88-vdW and 4.88 (7.8%) in RPBE. So rev-vdW-DF2 missed our pass mark (the same).", "Against 15 barriers of small molecules on Ru, Rh, Ir and NiAl, derived from measurements (three are those of functionals that match molecular beams, one of them RPBE), the mean absolute error was 0.41 eV (46% of the mean size) in rev-vdW-DF2, 0.50 (55%) in r²SCAN+rVV10, 0.35 (39%) in optB88-vdW and 0.16 (18%) in RPBE. On average rev-vdW-DF2 put the 7 from the gas 0.56 eV (77%) too low, the 5 splittings on the surface 0.29 eV (31%) too low and the 3 recombinations 0.28 eV (22%) too high. In rev-vdW-DF2, 29 differences between them of over 0.2 eV (0.87 on average) were 58% off, and 86% had the right sign. So rev-vdW-DF2 missed our pass mark (0.2 eV and 25%, with differences under 50% off and 85% right in sign). RPBE met it. Trends between faces are barely tested. No measured case had a halogen, a precursor or a large ligand, or was on Mo or a silicide.", "Against 9 binding energies of H, O and small molecules on Ru, Rh and Ir, derived from measurements, the mean absolute error was 0.33 eV (29% of the mean size) in rev-vdW-DF2, 0.49 (43%) in r²SCAN+rVV10, 0.33 (29%) in optB88-vdW and 0.29 (25%) in RPBE. In rev-vdW-DF2, all of them were too strong. RPBE's error is mostly that of NH₃ and two alkanes, which it binds too weakly or not at all. In rev-vdW-DF2, 7 differences between them of over 0.2 eV (0.61 on average) were 25% off, and 100% had the right sign. So rev-vdW-DF2 missed our pass mark (0.2 eV and 25%, with differences under 50% off and 85% right in sign). Trends between faces are barely tested. No measured case had a halogen, a precursor or a large ligand, or was on Mo or a compound."], "this_network": {"fragments": 86, "steps": {"with a saddle": 100, "with no saddle on their lowest proposed path": 1, "with an estimated top": 4, "dropped, since a fragment of theirs falls apart by itself": 3}, "layers": 9}, "how_steps_are_given": "Each functional's list is the reaction energy and the barrier (electronic, in eV), and log10 of the rate constant per second at 200, 300 and 400 °C. All are for the bare face, and count from reactants that lie apart, so crowding changes them. A rate is the constant times each reactant's coverage, and a landing's is for one site at its dose's pressure. The bonds and the prefactor are rev-vdW-DF2's, and the prefactor goes with the electronic barrier at 300 °C. The lists of fastest steps rank only scissions, chosen transfers and desorption, and not additions or most other reverse steps, which may be faster.", "cycle": {"simulation": "rev-vdW-DF2's at 350 °C", "outcome": "self-limited growth", "its last cycle's balance for each Rh atom, to two figures, without traces but with side reactions, which an endless supply of gas can make huge": "Rh(EtCp)(chd)(g) + 1.9 CH3CH2I(g) + 8.7 H2(g) → Rh(s) + 0.92 C6H6(g) + 2 C2H4(g) + 0.23 I2(g) + 7.2 CH4(g) + 1.5 HI(g)", "doubt": "For its gases to leave at 350 °C, the model's crowding has to weaken their binding: I2's by at least 2.4 eV. On a real face they may stay, or react in another way.", "route": "One closed route along that cycle's net flows, for one unit of Rh. Others run beside it, so its net reaction needn't be the balance. On balance this route takes up no CH3CH2I.", "net": {"reaction": "Rh(EtCp)(chd)(g) + 35/2 H2(g) → Rh(s) + 13 CH4(g)", "electronic energy, and free energy at 200, 300 and 400 °C with each gas at 1 bar, in eV": {"rev-vdW-DF2": [-13.71, -8.89, -8.41, -7.87], "r²SCAN+rVV10": [-15.4, -10.57, -10.09, -9.55], "optB88-vdW": [-13.72, -8.89, -8.41, -7.87], "RPBE": [-15.45, -10.63, -10.15, -9.61]}, "agreement": "The functionals agree on the sign at 300 °C, where they differ by up to 1.74 eV, or 19% of its mean size.", "by_other_methods": {"about": "Enthalpy at 298 K, partly from measurement. The gases and the solid's free atoms are in each method, in Gaussians, with rev-vdW-DF2's vibrations. The atoms condense by their elements' measured enthalpies of sublimation (CRC Handbook, 2000), and a compound forms from its elements in rev-vdW-DF2. It has no spin–orbit coupling, whose lowering of a heavy atom would put deposition further downhill. No rate or simulation uses it. Against the tabulated enthalpies of 12 reductions of gaseous halides and oxides by H₂, the mean absolute error was 0.46 eV (20% of the mean size) in ωB97M-V, 0.55 (23%) in ωB97M(2) and 0.35 (15%) in CCSD(T). So ωB97M-V missed our pass mark (0.5 eV and 15%). On the 26 reactions by which the slabs' methods were checked, the mean absolute error was 0.72 eV (21% of the mean size) in ωB97M-V, 0.85 (25%) in ωB97M(2) and 0.32 (9.4%) in CCSD(T). On the 3 that burn ligands, the mean absolute error was 1.68 eV (2.7% of the mean size) in ωB97M-V, 1.68 (2.7%) in ωB97M(2) and 0.32 (2.1%) in CCSD(T) (on the 1 that gave a value). No scored case had Rh or Ir.", "enthalpy_at_25_°C_eV": {"CCSD(T)": -12.06, "ωB97M-V": -13.0, "ωB97M(2)": -12.22}}}, "doses": [{"dose": "Rh(EtCp)(chd)", "sum": "Rh(EtCp)(chd)(g) → Rh(s) + 5/3 CCHCHC(C)CHC* + 1/3 CCHCHC* + 17/3 H2(g)", "steps": [{"step": "Rh(EtCp)(chd)(g) → Rh(EtCp)(chd)*", "rev-vdW-DF2": [-1.5, 0.0, 3.7, 3.6, 3.6], "r²SCAN+rVV10": [-1.91, 0.0, 3.7, 3.6, 3.6], "optB88-vdW": [-1.52, 0.0, 3.7, 3.6, 3.6], "RPBE": [0.54, 0.54, -6.9, -5.8, -5.0]}, {"step": "Rh(EtCp)(chd)* → Rh(cyclo[C(CHCH3)CHCHCHCH])(chd)* + H*", "rev-vdW-DF2": [-2.14, 0.36, 10.4, 10.8, 11.2], "r²SCAN+rVV10": [-2.43, 0.32, 10.8, 11.2, 11.5], "optB88-vdW": [-2.07, 0.45, 9.4, 10.1, 10.5], "RPBE": [-0.86, 0.55, 8.3, 9.1, 9.7], "bonds_at_the_saddle": "C–H 1.43 Å", "log10_prefactor": 14.0}, {"step": "Rh(cyclo[C(CHCH3)CHCHCHCH])(chd)* → Rh(chd)* + cyclo[C(CHCH3)CHCHCHCH]*", "rev-vdW-DF2": [-0.38, 6.9, 8.1, 8.9], "r²SCAN+rVV10": [-0.34, 0.6, 6.9, 8.1, 8.9], "optB88-vdW": [-0.37, 0.62, 6.8, 8.0, 8.8], "RPBE": [-1.04, 0.57, 7.3, 8.4, 9.1], "bonds_at_the_saddle": "Rh–C 3.06 Å", "log10_prefactor": 13.4}, {"step": "Rh(chd)* → Rh(cyclo[CH2CHCHCHCHCH])* + H*", "rev-vdW-DF2": [-0.45, 0.58, 6.8, 7.7, 8.3], "r²SCAN+rVV10": [-0.64, 0.51, 7.5, 8.3, 8.8], "optB88-vdW": [-0.33, 0.63, 6.2, 7.2, 7.9], "RPBE": [0.3, 1.04, 1.8, 3.5, 4.8], "bonds_at_the_saddle": "C–H 1.18 Å", "log10_prefactor": 12.7}, {"step": "Rh(cyclo[CH2CHCHCHCHCH])* → Rh* + cyclo[CH2CHCHCHCHCH]*", "note": "Its top is the highest of several saddles.", "rev-vdW-DF2": [-0.04, 0.8, 4.4, 5.8, 6.9], "r²SCAN+rVV10": [-0.05, 0.88, 3.5, 5.1, 6.2], "optB88-vdW": [-0.01, 0.79, 4.4, 5.9, 6.9], "RPBE": [0.1, 0.73, 5.1, 6.4, 7.3], "bonds_at_the_saddle": "Rh–C 2.10 Å", "log10_prefactor": 12.8}, {"step": "cyclo[C(CHCH3)CHCHCHCH]* → cyclo[C(CHCH2)CHCHCHCH]* + H*", "rev-vdW-DF2": [-0.15, 0.6, 7.4, 8.3, 9.0], "r²SCAN+rVV10": [-0.24, 0.57, 7.7, 8.6, 9.2], "optB88-vdW": [-0.04, 0.71, 6.2, 7.4, 8.2], "RPBE": [0.04, 0.75, 5.9, 7.1, 7.9], "bonds_at_the_saddle": "C–H 1.34 Å", "log10_prefactor": 13.6}, {"step": "cyclo[C(CHCH2)CHCHCHCH]* → cyclo[C(CHCH)CHCHCHCH]* + H*", "rev-vdW-DF2": [0.0, 0.54, 8.7, 9.5, 10.0], "r²SCAN+rVV10": [-0.07, 0.51, 9.0, 9.7, 10.2], "optB88-vdW": [0.11, 0.64, 7.6, 8.5, 9.2], "RPBE": [0.12, 0.66, 7.4, 8.4, 9.1], "bonds_at_the_saddle": "C–H 1.61 Å", "log10_prefactor": 14.2}, {"step": "cyclo[C(CHCH)CHCHCHCH]* → cyclo[C(CHC)CHCHCHCH]* + H*", "rev-vdW-DF2": [0.0, 0.55, 8.5, 9.3, 9.9], "r²SCAN+rVV10": [-0.05, 0.56, 8.4, 9.3, 9.9], "optB88-vdW": [0.05, 0.62, 7.8, 8.8, 9.4], "RPBE": [0.02, 0.59, 8.0, 9.0, 9.6], "bonds_at_the_saddle": "C–H 1.59 Å", "log10_prefactor": 14.2}, {"step": "cyclo[C(CHC)CHCHCHCH]* → CHCHCHC(CH)CHC*", "rev-vdW-DF2": [0.55, 1.17, 0.9, 3.0, 4.5], "r²SCAN+rVV10": [0.51, 1.19, 0.7, 2.8, 4.3], "optB88-vdW": [0.66, 1.26, -0.1, 2.2, 3.8], "RPBE": [0.67, 1.26, -0.1, 2.2, 3.8], "bonds_at_the_saddle": "C–C 1.99 Å", "log10_prefactor": 13.3}, {"step": "CHCHCHC(CH)CHC* → CCHCHC(CH)CHC* + H*", "rev-vdW-DF2": [-0.14, 0.44, 9.7, 10.4, 10.8], "r²SCAN+rVV10": [-0.21, 0.41, 10.0, 10.6, 11.0], "optB88-vdW": [-0.07, 0.51, 9.0, 9.8, 10.3], "RPBE": [-0.1, 0.49, 9.2, 9.9, 10.5], "bonds_at_the_saddle": "C–H 1.59 Å", "log10_prefactor": 14.2}, {"step": "cyclo[CH2CHCHCHCHCH]* → C6H6* + H*", "rev-vdW-DF2": [-0.6, 0.34, 10.4, 10.8, 11.2], "r²SCAN+rVV10": [-0.66, 0.33, 10.4, 10.9, 11.2], "optB88-vdW": [-0.53, 0.43, 9.5, 10.1, 10.5], "RPBE": [-0.47, 0.44, 9.3, 10.0, 10.4], "bonds_at_the_saddle": "C–H 1.51 Å", "log10_prefactor": 13.8}, {"step": "CCHCHC(CH)CHC* → CCHCHC(C)CHC* + H*", "rev-vdW-DF2": [-0.15, 0.42, 10.3, 10.9, 11.3], "r²SCAN+rVV10": [-0.17, 0.44, 10.0, 10.7, 11.1], "optB88-vdW": [-0.15, 0.42, 10.2, 10.8, 11.3], "RPBE": [-0.29, 0.3, 11.5, 11.9, 12.2], "bonds_at_the_saddle": "C–H 1.59 Å", "log10_prefactor": 14.6}, {"step": "C6H6* → cyclo[CCHCHCHCHCH]* + H*", "rev-vdW-DF2": [0.63, 1.13, 3.0, 4.9, 6.2], "r²SCAN+rVV10": [0.56, 1.11, 3.2, 5.1, 6.4], "optB88-vdW": [0.72, 1.22, 2.1, 4.1, 5.5], "RPBE": [0.7, 1.21, 2.2, 4.2, 5.6], "bonds_at_the_saddle": "C–H 1.72 Å", "log10_prefactor": 14.8}, {"step": "cyclo[CCHCHCHCHCH]* → cyclo[CCCHCHCHCH]* + H*", "rev-vdW-DF2": [0.38, 1.03, 4.0, 5.8, 7.1], "r²SCAN+rVV10": [0.47, 1.14, 2.8, 4.8, 6.2], "optB88-vdW": [0.28, 0.94, 5.0, 6.6, 7.8], "RPBE": [-0.12, 0.56, 9.0, 9.9, 10.6], "bonds_at_the_saddle": "C–H 1.47 Å", "log10_prefactor": 14.8}, {"step": "cyclo[CCCHCHCHCH]* → CCHCHCHCHC*", "rev-vdW-DF2": [-0.56, 0.77, 5.6, 6.9, 7.9], "r²SCAN+rVV10": [-0.77, 0.78, 5.4, 6.8, 7.8], "optB88-vdW": [-0.36, 0.84, 4.8, 6.3, 7.3], "RPBE": [-0.05, 0.8, 5.2, 6.6, 7.6], "bonds_at_the_saddle": "C–C 1.95 Å", "log10_prefactor": 13.7}, {"step": "CCHCHCHCHC* → CCHCHCCHC* + H*", "rev-vdW-DF2": [0.15, 0.88, 6.1, 7.5, 8.4], "r²SCAN+rVV10": [0.08, 0.96, 5.3, 6.8, 7.8], "optB88-vdW": [0.28, 0.93, 5.6, 7.1, 8.1], "RPBE": [0.29, 0.82, 6.7, 8.0, 8.9], "bonds_at_the_saddle": "C–H 1.54 Å", "log10_prefactor": 15.2}, {"step": "CCHCHCCHC* → CHCCHCHC* + C*", "times": "1/3", "rev-vdW-DF2": [0.24, 1.34, -0.4, 2.0, 3.8], "r²SCAN+rVV10": [0.23, 1.43, -1.3, 1.3, 3.1], "optB88-vdW": [0.16, 1.23, 0.8, 3.0, 4.6], "RPBE": [0.08, 1.16, 1.5, 3.6, 5.1], "bonds_at_the_saddle": "C–C 2.15 Å", "log10_prefactor": 13.8}, {"step": "CHCCHCHC* → CCHCHC* + CH*", "times": "1/3", "rev-vdW-DF2": [-0.42, 0.83, 4.2, 5.6, 6.7], "r²SCAN+rVV10": [0.8, 4.5, 5.9, 6.9], "optB88-vdW": [-0.27, 0.89, 3.6, 5.1, 6.3], "RPBE": [-0.22, 0.88, 3.6, 5.2, 6.3], "bonds_at_the_saddle": "C–C 2.35 Å", "log10_prefactor": 13.0}, {"step": "CH* → C* + H*", "times": "1/3", "rev-vdW-DF2": [0.28, 1.03, 3.5, 5.2, 6.4], "r²SCAN+rVV10": [0.17, 0.98, 3.9, 5.6, 6.8], "optB88-vdW": [0.35, 1.09, 2.8, 4.6, 5.9], "RPBE": [0.37, 1.1, 2.7, 4.5, 5.9], "bonds_at_the_saddle": "C–H 1.61 Å", "log10_prefactor": 14.2}, {"step": "CCHCHCCHC* + C* → CCHCHC(C)CHC*", "times": "2/3", "rev-vdW-DF2": [-0.17, 1.01, 2.2, 4.1, 5.4], "r²SCAN+rVV10": [0.02, 1.21, 0.1, 2.4, 4.0], "optB88-vdW": [-0.27, 0.92, 3.2, 4.9, 6.2], "RPBE": [-0.36, 0.86, 3.8, 5.4, 6.6], "bonds_at_the_saddle": "C–C 2.33 Å", "log10_prefactor": 13.0}, {"step": "2 H* → H2*, with no saddle by assumption", "times": "17/3", "note": "Many starts of H2* fell apart as they relaxed on the learned potential PET-MAD, so the simulation lets it split and rejoin with no saddle, beside any path that has one. DFT didn't test that.", "reaction_energy_eV": {"rev-vdW-DF2": 0.57, "r²SCAN+rVV10": 0.62, "optB88-vdW": 0.53, "RPBE": 0.53}}, {"step": "H2* → H2(g)", "times": "17/3", "rev-vdW-DF2": [0.47, 0.47, 9.4, 10.2, 10.7], "r²SCAN+rVV10": [0.65, 0.65, 7.4, 8.6, 9.3], "optB88-vdW": [0.39, 0.39, 10.3, 10.9, 11.3], "RPBE": [0.22, 0.22, 12.0, 12.3, 12.6], "log10_prefactor": 14.3}, {"step": "Rh* → Rh(s)", "reaction_energy_eV": {"rev-vdW-DF2": -1.55, "r²SCAN+rVV10": -1.62, "optB88-vdW": -1.47, "RPBE": -1.36}}]}, {"dose": "H2", "sum": "5/3 CCHCHC(C)CHC* + 1/3 CCHCHC* + 139/6 H2(g) → 13 CH4(g)", "steps": [{"step": "CCHCHC(C)CHC* → CCHCHCCHC* + C*", "times": "5/3", "rev-vdW-DF2": [0.17, 1.19, 0.7, 2.9, 4.4], "r²SCAN+rVV10": [-0.02, 1.19, 0.7, 2.8, 4.4], "optB88-vdW": [0.27, 1.19, 0.7, 2.9, 4.4], "RPBE": [0.36, 1.22, 0.4, 2.6, 4.1], "bonds_at_the_saddle": "C–C 2.33 Å", "log10_prefactor": 13.3}, {"step": "CCHCHCCHC* → CHCCHCHC* + C*", "times": "5/3", "values": "as above"}, {"step": "CHCCHCHC* → CCHCHC* + CH*", "times": "5/3", "values": "as above"}, {"step": "CCHCHC* → CHCHC* + C*", "times": "2", "rev-vdW-DF2": [0.54, 1.53, -2.7, 0.0, 2.0], "r²SCAN+rVV10": [0.39, 1.54, -2.8, 0.0, 1.9], "optB88-vdW": [0.56, 1.56, -3.1, -0.3, 1.7], "RPBE": [0.59, 1.58, -3.3, -0.4, 1.6], "bonds_at_the_saddle": "C–C 2.08 Å", "log10_prefactor": 13.5}, {"step": "CHCHC* → CHC* + CH*", "times": "2", "rev-vdW-DF2": [-0.07, 1.14, 2.0, 4.1, 5.5], "r²SCAN+rVV10": [-0.16, 1.19, 1.5, 3.6, 5.1], "optB88-vdW": [0.0, 1.17, 1.7, 3.8, 5.2], "RPBE": [-0.01, 1.18, 1.6, 3.7, 5.2], "bonds_at_the_saddle": "C–C 2.00 Å", "log10_prefactor": 14.1}, {"step": "H2(g) → H2*", "times": "139/6", "rev-vdW-DF2": [-0.47, 0.0, 5.8, 5.7, 5.7], "r²SCAN+rVV10": [-0.65, 0.0, 5.8, 5.7, 5.7], "optB88-vdW": [-0.39, 0.0, 5.8, 5.7, 5.7], "RPBE": [-0.22, 0.0, 5.8, 5.7, 5.7]}, {"step": "H2* → 2 H*", "times": "139/6", "rev-vdW-DF2": [-0.57, 0.02, 13.0, 13.1, 13.1], "r²SCAN+rVV10": [-0.62, 0.01, 13.0, 13.1, 13.1], "optB88-vdW": [-0.53, 0.04, 13.0, 13.1, 13.1], "RPBE": [-0.53, 0.03, 13.0, 13.1, 13.1], "bonds_at_the_saddle": "H–H 1.17 Å", "log10_prefactor": 13.3}, {"step": "CHC* + H* → C2H2*", "times": "2", "rev-vdW-DF2": [-0.27, 0.7, 6.0, 7.3, 8.3], "r²SCAN+rVV10": [-0.17, 0.75, 5.4, 6.8, 7.8], "optB88-vdW": [-0.4, 0.7, 6.0, 7.3, 8.3], "RPBE": [-0.39, 0.7, 6.0, 7.3, 8.2], "bonds_at_the_saddle": "C–H 1.61 Å", "log10_prefactor": 13.5}, {"step": "C2H2* → 2 CH*", "times": "2", "rev-vdW-DF2": [-0.46, 0.68, 6.0, 7.1, 8.0], "r²SCAN+rVV10": [-0.57, 0.65, 6.3, 7.4, 8.2], "optB88-vdW": [-0.4, 0.73, 5.4, 6.7, 7.6], "RPBE": [-0.4, 0.72, 5.5, 6.8, 7.7], "bonds_at_the_saddle": "C–C 2.31 Å", "log10_prefactor": 13.1}, {"step": "C* + H* → CH*", "times": "16/3", "rev-vdW-DF2": [-0.28, 0.74, 5.5, 6.9, 7.8], "r²SCAN+rVV10": [-0.17, 0.82, 4.7, 6.2, 7.3], "optB88-vdW": [-0.35, 0.74, 5.5, 6.9, 7.9], "RPBE": [-0.37, 0.73, 5.6, 7.0, 8.0], "bonds_at_the_saddle": "C–H 1.61 Å", "log10_prefactor": 13.4}, {"step": "CH* + H* → CH2*", "times": "13", "rev-vdW-DF2": [0.59, 0.64, 6.3, 7.5, 8.4], "r²SCAN+rVV10": [0.65, 0.69, 5.7, 7.1, 8.0], "optB88-vdW": [0.56, 0.64, 6.3, 7.6, 8.4], "RPBE": [0.55, 0.62, 6.6, 7.8, 8.6], "bonds_at_the_saddle": "C–H 1.44 Å", "log10_prefactor": 13.2}, {"step": "CH2* + H* → CH3*", "times": "13", "rev-vdW-DF2": [0.18, 0.59, 6.7, 7.9, 8.7], "r²SCAN+rVV10": [0.23, 0.64, 6.1, 7.4, 8.3], "optB88-vdW": [0.12, 0.58, 6.8, 7.9, 8.8], "RPBE": [0.14, 0.58, 6.8, 7.9, 8.8], "bonds_at_the_saddle": "C–H 1.58 Å", "log10_prefactor": 13.1}, {"step": "CH3* + H* → CH4*", "times": "13", "rev-vdW-DF2": [0.05, 0.67, 6.7, 8.0, 9.0], "r²SCAN+rVV10": [0.22, 0.79, 5.3, 6.9, 8.1], "optB88-vdW": [-0.15, 0.57, 7.7, 8.9, 9.8], "RPBE": [-0.47, 0.44, 9.0, 10.0, 10.7], "bonds_at_the_saddle": "C–H 1.55 Å", "log10_prefactor": 13.9}, {"step": "CH4* → CH4(g)", "times": "13", "rev-vdW-DF2": [0.14, 0.14, 11.2, 11.3, 11.3], "r²SCAN+rVV10": [0.21, 0.21, 10.6, 10.8, 10.9], "optB88-vdW": [0.19, 0.19, 10.8, 10.9, 11.0], "RPBE": [-0.11, 0.0, 13.0, 13.1, 13.1], "log10_prefactor": 12.6}]}]}, "competing_reactions": {"fastest_steps_of_each_reactant_and_ligand": {"Rh(EtCp)(chd)*": [{"step": "Rh(EtCp)(chd)* → Rh(cyclo[C(CHCH3)CHCHCHCH])(chd)* + H*", "values": "as above"}, {"step": "Rh(EtCp)(chd)* → Rh(chd)* + (EtCp)*", "note": "Its top isn't a converged saddle, but is held where a learned potential's was.", "rev-vdW-DF2": [-2.06, 0.37, 9.2, 9.7, 10.2], "r²SCAN+rVV10": [-2.21, 0.36, 9.2, 9.8, 10.2], "optB88-vdW": [-2.06, 0.36, 9.2, 9.8, 10.2], "RPBE": [-1.63, 0.64, 6.2, 7.3, 8.1], "log10_prefactor": 13.0}, {"step": "Rh(EtCp)(chd)* → Rh(cyclo[CH2CHCHCHCHCH])(EtCp)* + H*", "rev-vdW-DF2": [-2.26, 0.77, 6.1, 7.3, 8.2], "r²SCAN+rVV10": [-2.59, 0.81, 5.6, 6.9, 7.8], "optB88-vdW": [-2.11, 0.76, 6.1, 7.3, 8.2], "RPBE": [-0.92, 7.7, 8.7, 9.3], "bonds_at_the_saddle": "C–H 1.48 Å", "log10_prefactor": 14.0}, {"step": "Rh(EtCp)(chd)* → Rh(EtCp)(chd)(g)", "rev-vdW-DF2": [1.5, 1.5, 1.8, 4.5, 6.4], "r²SCAN+rVV10": [1.91, 1.91, -2.6, 0.9, 3.3], "optB88-vdW": [1.52, 1.52, 1.6, 4.4, 6.3], "RPBE": [-0.54, 0.0, 13.0, 13.1, 13.1], "log10_prefactor": 17.7}], "CH3CH2I*": [{"step": "CH3CH2I* → C2H4* + H* + I*", "note": "In DFT further bonds parted beyond its top. No minimum was found for CH2CH2I*, whose pieces stand for it.", "rev-vdW-DF2": [-1.58, 0.19, 11.8, 12.0, 12.2], "r²SCAN+rVV10": [-1.86, 0.21, 11.7, 11.9, 12.0], "optB88-vdW": [-1.49, 0.2, 11.7, 11.9, 12.1], "RPBE": [-1.22, 0.26, 11.1, 11.4, 11.6], "bonds_at_the_saddle": "C–H 1.20 Å", "log10_prefactor": 13.7}, {"step": "CH3CH2I* → C2H5* + I*", "rev-vdW-DF2": [-1.21, 0.39, 9.6, 10.2, 10.7], "r²SCAN+rVV10": [-1.4, 0.39, 9.6, 10.2, 10.7], "optB88-vdW": [-1.21, 0.4, 9.5, 10.1, 10.6], "RPBE": [-1.01, 0.54, 8.0, 8.9, 9.5], "bonds_at_the_saddle": "C–I 2.73 Å", "log10_prefactor": 13.6}, {"step": "CH3CH2I* → CH3CH2I(g)", "rev-vdW-DF2": [1.34, 1.34, 2.5, 4.8, 6.5], "r²SCAN+rVV10": [1.57, 1.57, 0.1, 2.8, 4.7], "optB88-vdW": [1.32, 1.32, 2.7, 5.0, 6.6], "RPBE": [0.32, 0.32, 13.0, 13.1, 13.1], "log10_prefactor": 16.6}], "H2*": [{"step": "H2* → 2 H*", "values": "as above"}, {"step": "H2* → H2(g)", "values": "as above"}], "(EtCp)*": [{"step": "(EtCp)* → cyclo[C(CHCH3)CHCHCHCH]* + H*", "rev-vdW-DF2": [-0.46, 0.34, 10.3, 10.8, 11.2], "r²SCAN+rVV10": [-0.56, 0.31, 10.7, 11.1, 11.4], "optB88-vdW": [-0.39, 0.43, 9.4, 10.1, 10.5], "RPBE": [-0.27, 0.48, 8.9, 9.7, 10.2], "bonds_at_the_saddle": "C–H 1.42 Å", "log10_prefactor": 13.8}], "chd*": [{"step": "chd* → cyclo[CH2CHCHCHCHCH]* + H*", "rev-vdW-DF2": [-0.62, 0.29, 10.2, 10.7, 11.1], "r²SCAN+rVV10": [-0.73, 0.28, 10.3, 10.8, 11.1], "optB88-vdW": [-0.52, 0.32, 9.9, 10.4, 10.8], "RPBE": [-0.45, 0.31, 10.0, 10.5, 10.9], "bonds_at_the_saddle": "C–H 1.14 Å", "log10_prefactor": 13.3}, {"step": "chd* → chd(g)", "rev-vdW-DF2": [2.4, 2.4, -7.2, -2.7, 0.4], "r²SCAN+rVV10": [2.81, 2.81, -11.5, -6.3, -2.7], "optB88-vdW": [2.3, 2.3, -6.1, -1.9, 1.1], "RPBE": [0.7, 0.7, 11.0, 12.2, 13.1], "log10_prefactor": 18.4}]}, "the_precursor_alone": {"about": "One dose and purge of the precursor on the clean face at 400 °C, in rev-vdW-DF2's simulation.", "gases_given_off_less_taken_up_per_nm2": {"H2(g)": 8.4, "Rh(EtCp)(chd)(g)": -1.6, "C6H6(g)": 0.23, "chd(g)": 0.022}, "left_on_each_nm2": {"CCHCHC(C)CHC*": 2.4, "CCHCHC*": 0.47}, "one_of_its_routes": "Rh(EtCp)(chd)(g) → Rh(s) + C6H6(g) + CCHCHC(C)CHC* + 4 H2(g)", "steps": [{"step": "Rh(EtCp)(chd)(g) → Rh(EtCp)(chd)*", "values": "as above"}, {"step": "Rh(EtCp)(chd)* → Rh(cyclo[C(CHCH3)CHCHCHCH])(chd)* + H*", "values": "as above"}, {"step": "Rh(cyclo[C(CHCH3)CHCHCHCH])(chd)* → Rh(chd)* + cyclo[C(CHCH3)CHCHCHCH]*", "values": "as above"}, {"step": "Rh(chd)* → Rh(cyclo[CH2CHCHCHCHCH])* + H*", "values": "as above"}, {"step": "Rh(cyclo[CH2CHCHCHCHCH])* → Rh* + cyclo[CH2CHCHCHCHCH]*", "values": "as above"}, {"step": "cyclo[C(CHCH3)CHCHCHCH]* → cyclo[C(CHCH2)CHCHCHCH]* + H*", "values": "as above"}, {"step": "cyclo[C(CHCH2)CHCHCHCH]* → cyclo[C(CHCH)CHCHCHCH]* + H*", "values": "as above"}, {"step": "cyclo[C(CHCH)CHCHCHCH]* → cyclo[C(CHC)CHCHCHCH]* + H*", "values": "as above"}, {"step": "cyclo[C(CHC)CHCHCHCH]* → CHCHCHC(CH)CHC*", "values": "as above"}, {"step": "CHCHCHC(CH)CHC* → CCHCHC(CH)CHC* + H*", "values": "as above"}, {"step": "cyclo[CH2CHCHCHCHCH]* → C6H6* + H*", "values": "as above"}, {"step": "CCHCHC(CH)CHC* → CCHCHC(C)CHC* + H*", "values": "as above"}, {"step": "C6H6* → C6H6(g)", "rev-vdW-DF2": [2.39, 2.39, -7.8, -3.4, -0.4], "r²SCAN+rVV10": [2.81, 2.81, -12.3, -7.1, -3.5], "optB88-vdW": [2.21, 2.21, -5.9, -1.8, 1.0], "RPBE": [11.1, 12.2, 13.0], "log10_prefactor": 17.6}, {"step": "2 H* → H2*, with no saddle by assumption", "times": "4", "values": "as above"}, {"step": "H2* → H2(g)", "times": "4", "values": "as above"}, {"step": "Rh* → Rh(s)", "values": "as above"}]}, "by_thermodynamics": {"about": "Each reactant's most favourable overall reaction by itself or with the film, whatever its rate, among the calculated solids and this network's gases, by rev-vdW-DF2's free energy at 300 °C.", "Rh(EtCp)(chd)": {"reaction": "Rh(EtCp)(chd)(g) → Rh(s) + 35/4 C(s) + 17/4 CH4(g)", "electronic energy, and free energy at 200, 300 and 400 °C with each gas at 1 bar, in eV": {"rev-vdW-DF2": [-5.1, -7.24, -7.64, -8.02], "r²SCAN+rVV10": [-5.25, -7.4, -7.79, -8.17], "optB88-vdW": [-5.29, -7.44, -7.83, -8.21], "RPBE": [-4.25, -6.39, -6.79, -7.17]}, "agreement": "The functionals agree on the sign at 300 °C, where they differ by up to 1.04 eV, or 14% of its mean size."}, "CH3CH2I": {"reaction": "1/3 Rh(s) + CH3CH2I(g) → 1/3 RhI3(s) + 3/4 C(s) + 5/4 CH4(g)", "electronic energy, and free energy at 200, 300 and 400 °C with each gas at 1 bar, in eV": {"rev-vdW-DF2": [-1.23, -1.23, -1.22, -1.21], "r²SCAN+rVV10": [-1.34, -1.34, -1.33, -1.33], "optB88-vdW": [-1.33, -1.33, -1.32, -1.32], "RPBE": [-0.8, -0.8, -0.79, -0.78]}, "agreement": "The functionals agree on the sign at 300 °C, where they differ by up to 0.54 eV, or 46% of its mean size."}, "H2": "none"}, "decomposition_in_the_gas": {"method": "Single points in Gaussian bases in our DFT code, on PBE0-D3(BJ) structures, for the single steps that a search with the learned potential OrbMol-v2 found likeliest. Saddles have transition-state theory's rates, and bonds that break without one a ceiling, from rejoining at every collision. The rates are for 10 Pa of the vapour in 100 Pa of N2, and are forward ones alone, so less is lost where the products rejoin. Surfaces, chains and routes of several steps aren't counted, and can be far faster. Against 5 measured rates of silanes' and aluminium alkyls' eliminations at high pressure, the rates were off by a mean factor of 18.1 in ωB97M-V, 19.8 in PBE0-D3(BJ) and 86.0 in r²SCAN-D4. As free-energy barriers, in ωB97M-V, 8 differences between them of over 0.2 eV (0.68 on average) were 29% off, and 100% had the right sign. So ωB97M-V missed our pass mark (tenfold, with differences under 50% off and 85% right in sign). No transition metal's rate was checked, nor the slowing at low pressure. These rates aren't in the simulation.", "Rh(EtCp)(chd)": {"fastest_at_400_°C": "Rh(EtCp)(chd) → Rh(EtCp) + chd", "doubts": ["A cyclic diene can pass its hydrogens to the metal and on to another ligand, or lose them as H2, in several steps, which the total lacks.", "Some of these results are doubtful; see the notes after them."], "log10 of a ceiling on the calculated channels' forward rate per second at 200, 300 and 400 °C": {"ωB97M-V": [-13.1, -7.1, -2.9], "PBE0-D3(BJ)": [-15.3, -8.9, -4.4], "r²SCAN-D4": [-17.5, -10.7, -6.0], "ωB97M(2)": [-20.3, -13.0, -7.9], "CCSD(T)": [-18.8, -11.8, -6.9]}, "notes_on_the_results": {"doubts": ["The fastest channel, Rh(EtCp)(chd) → Rh(EtCp) + chd, needs a change of spin, so its real rate may be lower by many powers of ten.", "ωB97M-V's energy of Rh(EtCp)(chd) → Rh(EtCp) + chd is 52 kJ/mol below CCSD(T)'s 373 (both electronic), so the main value is unsure."]}}, "CH3CH2I": {"fastest_at_400_°C": "CH3CH2I → C2H5 + I", "log10 of a ceiling on the calculated channels' forward rate per second at 200, 300 and 400 °C": {"ωB97M-V": [-9.1, -5.1, -2.4], "PBE0-D3(BJ)": [-9.4, -5.3, -2.5], "r²SCAN-D4": [-8.0, -4.2, -1.5], "ωB97M(2)": [-10.2, -6.0, -3.1], "CCSD(T)": [-10.0, -5.8, -3.0]}}, "H2": {"fastest_at_400_°C": "H2 → 2 H", "log10 of a ceiling on the calculated channels' forward rate per second at 200, 300 and 400 °C": {"ωB97M-V": [-39.8, -31.6, -25.8], "PBE0-D3(BJ)": [-38.0, -30.1, -24.5], "r²SCAN-D4": [-39.4, -31.3, -25.6], "ωB97M(2)": [-39.8, -31.6, -25.8], "CCSD(T)": [-40.2, -31.9, -26.1]}}}}, "simulated_growth": {"about": "Simulated every 25 °C. Growth is the metal's atoms a nm² in the last cycle, and counts from 0.15. It's unlimited, as in chemical vapour deposition, if it's over 30 or if a dose of the precursor by itself still deposits over a quarter as much after 200 to 1,900 s of it, on the shared steps, which lack any traps or routes that this cycle's add. That deposit may then still be changing, by tenfold or more. What one reactant deposits otherwise is named at about that share, and etching is a net loss of the metal. Such rates assume an endless supply of gas. Self-limited growth needn't be saturated, since the cycle may clear the residues that stop a reactant by itself. A window is where growth is self-limited, the metal's share of the deposit is within 9 at.% of the film's, the precursor doesn't go on depositing with its residues, and no foreign solid is named. One is named only if it's favoured at the end of every dose (in unlimited growth, of the precursor's), among the elements and the incomplete set of compounds, nearly all binary, that were calculated. The face also has to hold over one atom a nm² of each of its foreign elements, even if only in whole ligands, so a solid may be favoured within a window too. Of several, the one that gains most for each of its atoms is named, though another may be more stable. All four functionals put every checked deposition from a halide, a carbonyl or RuO4 too far uphill, by about half of its enthalpy's mean size, so a lack of growth, or etching, may be false even where they agree.", "doubt": "The precursor's carbon has no sink in the model's main runs, so any that stays shuts the face, and limits the growth by assumption. A lack of deposition by the precursor alone, or a window's upper end, is therefore no sign that it's stable. In the other limit, if its carbon can also become graphite with no barrier, which may be too easy, the precursor alone first goes on depositing at 325 °C in rev-vdW-DF2. Only bare C atoms and chains become graphite, so any other fragments can jam the face, and delay that by over 100 K.", "rev-vdW-DF2": {"outcomes": {"50 to 175 °C": "no growth of Rh", "200 to 250 °C": "no growth of Rh, with solid C favoured", "275 °C": "self-limited growth, with solid C favoured", "300 to 650 °C": "self-limited growth"}, "°C": [100, 150, 200, 250, 300, 350, 400], "Rh in a cycle": [0, 0.017, 0.04, 0.05, 2.0, 1.7, 1.6], "Rh from the precursor alone, with no sink for its carbon": [0, 0, 0, 0, 0, 0, 0], "Rh from the precursor alone, if its residues can form solids, and its carbon graphite, with no barrier": [0, 0, 0, 0.007, 0, 3.3, 6.0], "still_changing_in_the_last_cycle": "250 °C", "C left in broken ligands by its first dose": [18, 18, 19, 19, 19, 19, 19], "at_250_°C_where_the_cycles_give_no_growth": {"left_on_each_nm2": {"I*": 4.8, "CCHCHC*": 2.7, "CCHCHC(C)CHC*": 0.8, "CCHCCHC*": 0.22}, "most_limiting_step": "CCHCHC(C)CHC* → CCHCHCCHC* + C*, in the dose and purge of H2. Its barrier on the bare face is 1.19 eV. Made ten times faster both ways, it raises the growth a few cycles later from 0.047 to 0.36, the most of 32 tried that pile up no residue. Over the last 20 of 200 more cycles the mean growth is 0.36 with that haste, and 0.015 without."}}, "r²SCAN+rVV10": {"outcomes": {"50 to 275 °C": "no growth of Rh", "300 to 650 °C": "self-limited growth"}, "°C": [100, 150, 200, 250, 300, 350, 400], "Rh in a cycle": [0, 2.7, 2.5, 2.1], "Rh from the precursor alone, with no sink for its carbon": [0, 0, 0, 0, 0, 0, 0], "Rh from the precursor alone, if its residues can form solids, and its carbon graphite, with no barrier": [0, 0, 0, 0, 0.017, 3.3, 3.7], "still_changing_in_the_last_cycle": "250 °C", "C left in broken ligands by its first dose": [19, 20, 20, 20, 20, 20, 20], "at_275_°C_where_the_cycles_give_no_growth": {"left_on_each_nm2": {"I*": 4.9, "CCHCHC*": 4.4}, "most_limiting_step": "None was found within a few cycles, but making CH3CH2I* → C2H5* + I* ten times faster both ways helps later. Over the last 20 of 200 more cycles the mean growth is 0.0073 with that haste, and 0.0043 without. No other step was followed so long."}}, "optB88-vdW": {"outcomes": {"50 to 175 °C": "no growth of Rh", "200 to 225 °C": "no growth of Rh, with solid C favoured", "250 to 275 °C": "self-limited growth, with solid C favoured", "300 to 650 °C": "self-limited growth"}, "°C": [100, 150, 200, 250, 300, 350, 400], "Rh in a cycle": [0, 0.0093, 0.026, 0.33, 2.0, 1.7, 1.5], "Rh from the precursor alone, with no sink for its carbon": [0, 0, 0, 0, 0, 0, 0], "Rh from the precursor alone, if its residues can form solids, and its carbon graphite, with no barrier": [0, 0, 0, 0, 0, 3.4, 5.8], "C left in broken ligands by its first dose": [18, 18, 18, 18, 18, 18, 18], "at_225_°C_where_the_cycles_give_no_growth": {"left_on_each_nm2": {"I*": 5.0, "CCHCHC(C)CHC*": 2.4, "CCHCCHC*": 0.11, "CCHCHC*": 0.07}, "most_limiting_step": "Rh(EtCp)(chd)* → Rh(cyclo[C(CHCH3)CHCHCHCH])(chd)* + H*, in the dose and purge of Rh(EtCp)(chd). Its barrier on the bare face is 0.45 eV. Made ten times faster both ways, it raises the growth a few cycles later from 0.036 to 0.097, the most of 34 tried that pile up no residue. Over the last 20 of 200 more cycles the mean growth is 0.094 with that haste, and 0.036 without."}}, "RPBE": {"outcomes": {"50 to 650 °C": "no growth of Rh"}, "°C": [100, 150, 200, 250, 300, 350, 400], "Rh in a cycle": [0, 0, 0, 0, 0, 0, 0], "Rh from the precursor alone, with no sink for its carbon": [0, 0, 0, 0, 0, 0, 0], "Rh from the precursor alone, if its residues can form solids, and its carbon graphite, with no barrier": [0, 0, 0, 0, 0, 0, 0], "C left in broken ligands by its first dose": [0, 0, 0, 0, 0, 0, 0], "at_400_°C_where_the_cycles_give_no_growth": {"left_on_each_nm2": {"I*": 1.8, "C*": 0.84}, "most_limiting_step": "Rh(EtCp)(chd)* → Rh(cyclo[C(CHCH3)CHCHCHCH])(chd)* + H*, in the dose and purge of Rh(EtCp)(chd). Its barrier on the bare face is 0.55 eV. Made ten times faster both ways, it raises the growth a few cycles later from 1.2e-07 to 8.7e-07, the most of 59 tried that pile up no residue. Over the last 20 of 200 more cycles the mean growth is 8.7e-07 with that haste, and 1.2e-07 without."}}, "rev-vdW-DF2, if every adsorbate crowds every other": {"50 to 125 °C": "no growth of Rh", "150 to 250 °C": "no growth of Rh, with solid C favoured", "275 °C": "self-limited growth, with solid C favoured", "300 to 650 °C": "self-limited growth"}, "rev-vdW-DF2, if a metal atom can join or leave the film with one halogen, as at a kink": {"50 to 175 °C": "no growth of Rh", "200 to 250 °C": "no growth of Rh, with solid C favoured", "275 °C": "self-limited growth, with solid C favoured", "300 to 650 °C": "self-limited growth"}}, "one_simulated_cycle": {"about": "Cycle 3 of rev-vdW-DF2's simulation at 350 °C, on each nm². Only the largest amounts are given.", "doses": [{"dose": "Rh(EtCp)(chd)", "gases_given_off_less_taken_up": {"H2(g)": 8.8, "Rh(EtCp)(chd)(g)": -1.7, "C6H6(g)": 0.6, "chd(g)": 0.016}, "left_after_its_purge": {"I*": 4.3, "CCHCHC(C)CHC*": 2.5, "CCHCHC*": 0.38}}, {"dose": "CH3CH2I", "gases_given_off_less_taken_up": {"CH3CH2I(g)": -3.4, "C2H4(g)": 3.4, "H2(g)": 1.6, "I2(g)": 0.4, "HI(g)": 0.11, "I(g)": 0.015}, "left_after_its_purge": {"I*": 6.4, "CCHCHC(C)CHC*": 2.5, "CCHCHC*": 0.43, "RhI3*": 0.095}}, {"dose": "H2", "gases_given_off_less_taken_up": {"H2(g)": -26, "CH4(g)": 12, "HI(g)": 2.5, "C6H6(g)": 0.99, "C2H4(g)": 0.18, "cyclo[C(CHCH3)CHCHCHCH](g)": 0.0062}, "left_after_its_purge": {"I*": 4.3}}]}, "simulated_window_up_to_400_°C": {"rev-vdW-DF2": "300 to 400 °C", "r²SCAN+rVV10": "300 to 400 °C", "optB88-vdW": "300 to 400 °C", "RPBE": "none", "agreement": "The functionals disagree on whether there is one.", "rev-vdW-DF2, if every adsorbate crowds every other": "300 to 400 °C", "rev-vdW-DF2, if a metal atom can join or leave the film with one halogen, as at a kink": "300 to 400 °C", "what the precursor's own deposition leaves of each window if its carbon can also become graphite with no barrier": {"rev-vdW-DF2": "300 °C", "r²SCAN+rVV10": "300 to 325 °C", "optB88-vdW": "300 °C"}, "caveat": "Within rev-vdW-DF2's window, a long dose of the precursor by itself favours solid C. It might go on decomposing on that solid, which the model can't show, so a real window may end far lower.", "solids_within_a_cycle": "At 350 °C rev-vdW-DF2 favours solid C after Rh(EtCp)(chd), by 0.81 eV an atom; and C after CH3CH2I, by 0.81 eV an atom. The model keeps such atoms on top, for another dose to remove, so a real film may be less pure, or that solid.", "self-limited growth, without the window's other conditions": {"rev-vdW-DF2": "275 to 400 °C", "r²SCAN+rVV10": "300 to 400 °C", "optB88-vdW": "250 to 400 °C", "RPBE": "none"}}}